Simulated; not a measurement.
{"fragment": "SiOCH3", "formula": "SiCH3O", "face": "TaSi₂(10-12)", "about": "Part of a network of reactions for the thermal atomic layer deposition of TaSi2 on itself. The slab was cut from the crystal at rev-vdW-DF2's lattice (a = 4.800, c = 6.586 Å), and is 7.6 Å thick, with its lowest 52% of atoms held and Si outermost. In rev-vdW-DF2 it had the lowest surface energy of 24 endings of 6 low-index faces that aren't polar, each in its smallest cell, at chemical potentials midway between those of the film's equilibria with its two neighbouring solids. In rev-vdW-DF2's tests of this slab with Cl, CO and an adatom, a finer k-mesh than the energies' moved an energy of adsorption by up to 0.009 eV (0.6%), a wider cell (where the site was the same) by 0.01 eV (0.7%), and more held layers by 0.06 eV (3.8%), where the percentages are of those energies' mean size.", "method": "Plane-wave PAW DFT. rev-vdW-DF2 made the structures and vibrations, from starts that learned potentials proposed, and r²SCAN+rVV10, optB88-vdW and RPBE are single points on those structures. optB88-vdW is close kin to rev-vdW-DF2, so their agreement shows little, and RPBE has no dispersion, so it binds large fragments too weakly. A star marks what is adsorbed. Each fragment is alone in its cell on a clean face, where a film that grows is crowded and rough. Energies are electronic, with no zero-point energy unless they say so. The slab is Ta27Si60, with its lowest 45 atoms held, in a cell of 1.53 nm² by 25 Å, with a dipole correction. Its k-mesh is 2×2 shifted for structures and 3×3 shifted for energies, which are extrapolated from a Gaussian smearing of 0.2 eV. Each energy had a search for lower electronic states. rev-vdW-DF2's also tested for a magnet, and the other methods have spin only where it found one. Free molecules and solids were relaxed in rev-vdW-DF2 too, in cells and meshes of their own, and each method has one cutoff for them and the slab. Atoms count as bonded within 1.22 times the sum of their covalent radii plus 0.1 Å, and hollows of different stacking aren't told apart. Wavenumbers are with the slab held still, so by the reduced mass the stretch of a bond to one of its atoms is too low, by up to about half where that atom is much the lighter.", "search": "The learned potential PET-MAD relaxed 112 starts, which were made by docking it at random sites. It then tried 64 changes to the lowest. Another learned potential relaxed 144 more starts. DFT relaxed 5 of the proposed structures.", "known_errors": ["Against 9 binding energies of H, O and small molecules on Ru, Rh and Ir, derived from measurements, the mean absolute error was 0.33 eV (29% of the mean size) in rev-vdW-DF2, 0.49 (43%) in r²SCAN+rVV10, 0.33 (29%) in optB88-vdW and 0.29 (25%) in RPBE. In rev-vdW-DF2, all of them were too strong. RPBE's error is mostly that of NH₃ and two alkanes, which it binds too weakly or not at all. In rev-vdW-DF2, 7 differences between them of over 0.2 eV (0.61 on average) were 25% off, and 100% had the right sign. So rev-vdW-DF2 missed our pass mark (0.2 eV and 25%, with differences under 50% off and 85% right in sign). Trends between faces are barely tested. No measured case had a halogen, a precursor or a large ligand, or was on Mo or a compound.", "A random 75 early fragments were searched again, about three times as hard and from another seed. In rev-vdW-DF2 that found a state over 0.1 eV lower (3% of a mean formation energy) in 6 of them, by at most 0.8 eV. The larger ones among them had had about 50 to 65 starts on PET-MAD, where later ones have 112."], "first_starts_that_became_something_else_on_PET-MAD": {"CH3O* + Si*": 14}, "formation_energy_eV": {"reaction": "CH4(g) + H2O(g) + SiH4(g) → SiOCH3* + 3.5 H2(g)", "rev-vdW-DF2": -0.38, "r²SCAN+rVV10": -0.32, "optB88-vdW": -0.31, "RPBE": 0.41, "range": "0.79 eV, 223% of their mean size (0.07 eV without RPBE)", "signs": "differ, but only by RPBE's"}, "in_rev-vdW-DF2": {"bonded": "Si to 2 Si and 2 Ta", "bonds_to_the_slab_Å": {"Si6–Si(s)": [2.41, 2.43], "Si6–Ta(s)": [2.65, 2.72]}, "own_bonds_Å": {"C1–H2": 1.1, "C1–H3": 1.1, "C1–H4": 1.1, "C1–O5": 1.43, "O5–Si6": 1.65}, "bader_charge_e": -0.18, "bader_charges_e": {"C1": 0.48, "H2": 0.03, "H3": 0.01, "H4": 0.01, "O5": -1.35, "Si6": 0.62}, "work_function_eV": {"clean": 4.94, "with_it": 4.69}, "d_band_centre_of_the_bonded_atoms_when_clean_eV": 0.59, "largest_move_of_a_slab_atom_Å": 0.12, "wavenumbers_cm-1": "31 66 90 133 164 208 239 320 741 1045 1130 1152 1424 1437 1443 2911 2975 3028", "poses_and_their_eV_above_it_on_the_structures_mesh": [["Si to 2 Si and 2 Ta", 0.0], ["Si to 2 Si and 2 Ta", 0.02]], "structure_Å": "C1 0.00 0.00 2.90; H2 -0.45 0.19 3.88; H3 1.10 0.08 2.97; H4 -0.26 -1.02 2.57; O5 -0.53 0.97 1.99; Si6 -0.12 1.07 0.39; Ta(s) -1.91 0.53 -1.58; Ta(s) 1.08 -0.63 -1.23; Si(s) -1.09 3.05 -0.63; Si(s) 2.01 1.86 -0.41"}, "run_times": ["a search for a fragment's poses with the learned potential PET-MAD (93 atoms): 606 s on 16 vCPUs (Intel Xeon).", "relaxations with a learned potential, and not DFT (93 atoms): 31 s on one shared H100.", "rev-vdW-DF2 relaxation of a slab, 6 runs (87 to 93 atoms): 36 to 345 s each on 16 vCPUs (AMD EPYC).", "rev-vdW-DF2 single point on a slab, with a search for lower electronic states, 3 runs (87 to 93 atoms): 24 to 328 s each on 16 vCPUs (AMD EPYC).", "r²SCAN+rVV10 single point on a slab, with a search for lower electronic states, 2 runs (87 to 93 atoms): 135 to 212 s each on 16 vCPUs (AMD EPYC).", "optB88-vdW single point on a slab, with a search for lower electronic states, 2 runs (87 to 93 atoms): 43 to 83 s each on 16 vCPUs (AMD EPYC).", "RPBE single point on a slab, with a search for lower electronic states, 2 runs (87 to 93 atoms): 48 to 83 s each on 16 vCPUs (AMD EPYC).", "rev-vdW-DF2 force constants of an adsorbate by finite differences in the DFT code (93 atoms): 1,147 s on 16 vCPUs (Intel Xeon)."]}